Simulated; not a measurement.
{"formula": "C7H8N2O3S", "space_group": "P-1", "property": "band gap under pressure", "method": {"name": "r²SCAN+rVV10, from cells of slightly less and more volume with the shape and atoms relaxed, at 0 K", "program": "dft", "known_error": "In our tests of r²SCAN on nine mostly stiff crystals without moments, the gap's dE/d ln V was on average 1.0 eV from the measured one and its dE/dP 7 meV per GPa, though a soft crystal's error per GPa can be many times that."}, "notes": ["Its molecules, chains or layers are only weakly bound to one another, so the modulus, and any slope per GPa, is rough.", "The remaining notes are on the crystal's structure and ground state.", "In a crystal of molecules, the gap in r²SCAN+rVV10 was typically 35 to 45% narrower than by G₀W₀ in our tests."], "caution": "Some of these results are doubtful; see the notes after them.", "values": {"gap_slope_with_pressure_meV_per_GPa": -68.9, "gap_slope_with_log_volume_eV": 0.96, "least_direct_gap_slope_with_log_volume_eV": 0.75, "hydrostatic_bulk_modulus_GPa": 14.0}, "structure": {"cell": {"a": 3.962, "b": 9.544, "c": 10.401, "alpha": 90.64, "beta": 93.66, "gamma": 91.54}, "sites": [["C", "2i", 0.0308, 0.2295, 0.4205], ["C", "2i", 0.1762, 0.8972, 0.628], ["C", "2i", 0.1885, 0.5767, 0.6948], ["C", "2i", 0.3158, 0.1975, 0.9661], ["C", "2i", 0.3633, 0.3513, 0.7817], ["C", "2i", 0.3594, 0.4441, 0.6855], ["C", "2i", 0.4787, 0.791, 0.2277], ["H", "2i", 0.0113, 0.9867, 0.6334], ["H", "2i", 0.1155, 0.2194, 0.5214], ["H", "2i", 0.1221, 0.2068, 0.1402], ["H", "2i", 0.2488, 0.249, 0.3642], ["H", "2i", 0.2927, 0.8812, 0.7244], ["H", "2i", 0.3218, 0.0462, 0.1012], ["H", "2i", 0.3735, 0.923, 0.5633], ["H", "2i", 0.4768, 0.4167, 0.5976], ["O", "2i", 0.0726, 0.6209, 0.7936], ["O", "2i", 0.1649, 0.6432, 0.5825], ["O", "2i", 0.3321, 0.8271, 0.3217], ["N", "2i", 0.2427, 0.1458, 0.0778], ["N", "2i", 0.4794, 0.1295, 0.8793], ["S", "2i", 0.1892, 0.3704, 0.9282]], "relaxed_in": "r²SCAN+rVV10", "starting_structure": "a measured one from the Crystallography Open Database"}, "ground_state": {"method": "r²SCAN+rVV10", "program": "dft", "energy_above_hull_meV_per_atom": 206, "band_gap_eV": 2.53, "magnetic_order": "none"}, "notes_on_the_results": {"notes": ["With 2% less and more volume (steps of 0.02 in ln V), and the shape and atoms relaxed, the pressure changes by +0.30 and −0.26 GPa, which is a bulk modulus of 14.0 GPa. Each 1% of volume changes a by 0.61%, b by 0.09% and c by 0.29%, and the angles too.", "The r²SCAN+rVV10 gap changes by −20 meV when squeezed and by +18 meV when stretched, so dE/d ln V is 0.96 eV and dE/dP is −68.9 meV per GPa.", "The least direct gap changes by −15 meV when squeezed and by +15 meV when stretched, so its dE/d ln V is 0.75 eV and its dE/dP is −53.6 meV per GPa.", "A slope of under 1 eV in the volume is within the method's error, so even its sign is unsure."]}, "run_times": {"this_property": ["r²SCAN+rVV10 relaxation in a fixed cell, 11 runs (42 atoms, 96 k-points): from 23 s (1 step) to 1.9 min (8 steps) on 16 vCPUs, summing to 11 min.", "r²SCAN+rVV10 single point with band energies, 3 runs (42 atoms, 24 k-points): from 11 s to 13 s (both of those: bands at 28 k-points) on 16 vCPUs (Intel Xeon), summing to 36 s.", "Together these used 3.1 vCPU-hours."]}}